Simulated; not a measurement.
{"formula": "GaSiO3", "space_group": "P-31m", "property": "pair of antisites", "of": {"defect": "Ga and Si on each other's sites", "charge": 0}, "method": {"name": "r²SCAN supercell, relaxed in a fixed cell", "program": "dft", "known_error": "It wasn't checked against measurement; in our tests larger cells changed it by up to 0.52 eV, and may change it by more where the two atoms aren't neighbours or leave their sites."}, "notes": ["Two nearby atoms of unlike elements, from among Ga and Si, were exchanged in a supercell of 80 atoms that repeats every 10.1 Å, and all atoms were relaxed in the fixed cell.", "Only the neutral defect was calculated, though in a crystal with a gap a charged one may cost less.", "The remaining notes are on the crystal's structure and ground state.", "The gap in r²SCAN is typically 20 to 30% too narrow, by our tests."], "structure": {"cell": {"a": 4.656, "c": 6.083}, "sites": [["Ga", "2e", 0, 0, 0.3036], ["Si", "2c", "1/3", "2/3", 0], ["O", "6k", 0.3648, 0, 0.16]], "relaxed_in": "r²SCAN", "starting_structure": "a calculated one from the Alexandria database"}, "values": {"energy_to_exchange_two_nearby_atoms_eV": 2.28}, "ground_state": {"method": "r²SCAN", "program": "dft", "energy_above_hull_meV_per_atom": 59, "magnetic_order": "none"}, "notes_on_the_results": {"notes": ["The pair is Ga–Si (3.26 Å), whose exchange takes 2.28 eV.", "The mean distance to the atoms that were nearest to each site goes from 1.91 to 1.68 Å with Si on Ga's site (3 O) and from 1.77 to 1.92 Å with Ga on Si's site (6 O).", "The crystal's gap in r²SCAN is 4.58 eV, and the swap leaves no level deep in it, and no free electrons or holes.", "A learned potential (PET-OMat) gave DFT its first guess, and found no other low minimum by pushing the atoms around this pair, leaving aside any in which it goes back."]}, "run_times": {"this_property": ["The learned potential PET-OMat, relaxations of a supercell with an antisite pair (80 atoms, 1 defect position): 44 s on 16 vCPUs (AMD EPYC).", "r²SCAN relaxation in a fixed cell, 2 runs (80 atoms, 9 k-points): 82 s (4 steps) and 3.4 min (5 steps) on 4 vCPUs (Intel Xeon).", "r²SCAN single point, 5 runs: from 9 s (10 atoms, 216 k-points) to 3.1 min (80 atoms, 3×3×3 k-mesh) on 4 vCPUs (Intel Xeon), summing to 8.0 min.", "Together these used 63 vCPU-minutes.", "Its runs, timed or not, include those on the perfect crystal."]}}